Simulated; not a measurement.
{"formula": "LiFeSi2O6", "space_group": "C2/c", "property": "orbital make-up of the electronic states", "method": {"name": "r²SCAN+U (U = 2.5 eV on Fe), with Löwdin's projections of the states", "program": "our DFT code", "known_error": "In our tests on eleven compounds of Cr to Ni, VASP's U, which acts on other orbitals than our DFT code's, gave the d states 1 to 9 points more of the valence edge, in one made the lowest empty state another band's, and moved the d states' centre up by up to 0.4 eV and the anion's p down by up to 0.6 in the five where those were compared, while another choice of orbitals often changes a share by 10 to 60% of itself."}, "notes": ["Our DFT code projects the states on free atoms' orbitals, made orthogonal by Löwdin's method, and our own script averages over energy, so counts and shares are approximate.", "A shell's centre is the mean energy of the middle 80% of its filled states, over all its element's atoms, and its marks are the means around their 10% and 90% points. Its count includes its share of the bonds, so a formally empty shell has one too.", "What a shell has below the lowest energy that is counted, as in the 2s bands of N, O and F, is left out, so its count can be short.", "Energies are from the valence-band top, and states are counted down to −12 eV. A shell may have gaps between its marks, so its centre is a mean and needn't be a level. Weight in a distant band can pull a mark far out, and the centre too.", "The U lowers the filled states of the shell that it acts on and raises the empty ones, so these figures depend on its size.", "The shares of the highest filled and the lowest empty state are means over any states that are degenerate with them. Those within 0.3 eV can differ, since a flatter band nearby can outweigh that state.", "The rest of the states lies in shells that aren't named, such as most elements' outer s, or in no orbital, as between the atoms. Most metals' empty p shells aren't projected on, so their neighbours' counts and shares take in part of that weight.", "The remaining notes are on the crystal's structure and ground state.", "In our tests on oxides, the gap in r²SCAN with a U missed measured ones by 0.5 eV on average, and was about as often too wide as too narrow.", "r²SCAN+U can choose the wrong magnetic order, or give one to a crystal that really has none."], "structure": {"cell": {"a": 9.673, "b": 8.712, "c": 5.302, "beta": 110.26}, "sites": [["Li", "4e", 0, 0.2488, 0.25], ["Fe", "4e", 0, 0.6025, 0.25], ["Si", "8f", 0.2025, 0.0894, 0.7336], ["O", "8f", 0.1169, 0.4145, 0.1498], ["O", "8f", 0.1316, 0.2575, 0.666], ["O", "8f", 0.1441, -0.0044, 0.4506]], "relaxed_in": "r²SCAN+U (U = 2.5 eV on Fe)", "starting_structure": "a measured one from the Crystallography Open Database"}, "values": {"filled_shells": {"Fe 3d": {"electrons_per_atom": 5.6, "centre_eV": -5.56, "lower_mark_eV": -7.0, "upper_mark_eV": -1.7}, "Si 3p": {"electrons_per_atom": 0.9, "centre_eV": -4.66, "lower_mark_eV": -7.0, "upper_mark_eV": -2.0}, "O 2p": {"electrons_per_atom": 5.2, "centre_eV": -2.84, "lower_mark_eV": -6.3, "upper_mark_eV": -0.7}}, "shares_within_0.3_eV_of_the_valence_band_top_percent": {"O 2p": 83, "Fe 3d": 14, "Si 3p": 1, "the rest": 2}, "shares_within_0.3_eV_of_the_conduction_band_bottom_percent": {"Fe 3d": 91, "O 2p": 7, "Si 3p": 1, "the rest": 1}, "shares_of_the_highest_filled_state_percent": {"O 2p": 88, "Fe 3d": 10, "the rest": 2}, "shares_of_the_lowest_empty_state_percent": {"Fe 3d": 90, "O 2p": 8, "Si 3p": 1, "the rest": 1}}, "ground_state": {"method": "r²SCAN+U", "program": "our DFT code", "energy_above_hull_meV_per_atom": 0, "magnetic_order": "antiferromagnetic"}, "run_times": {"this_property": ["Our DFT code, r²SCAN+U single point with density of states (40 atoms, 45 k-points, 462-point k-mesh for the density of states, spin-polarised): 2.1 min on 16 vCPUs (AMD EPYC)."]}}